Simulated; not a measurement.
{"formula": "K4LaNp3O12", "space_group": "C2/m", "property": "orbital make-up of the electronic states", "method": {"name": "r²SCAN+U (U = 1 eV on Np), with Löwdin's projections of the states", "program": "dft", "known_error": "We haven't tested it with a U on an f shell, and without a U another choice of orbitals often changes a share by 10 to 60% of itself, and typically moves a centre by 0.1 eV, or by 0.3 for an early metal's d and 0.7 for a metal's p."}, "notes": ["The DFT code projects the states on free atoms' orbitals, made orthogonal by Löwdin's method, and our own script averages over energy, so counts and shares are approximate.", "A shell's centre is the mean energy of the middle 80% of its filled states, over all its element's atoms, and its marks are the means around their 10% and 90% points. Its count includes its share of the bonds, so a formally empty shell has one too.", "What a shell has below the lowest energy that is counted, as in the 2s bands of N, O and F, is left out, so its count can be short.", "Energies are from the valence-band top, and states are counted down to −12 eV, or −17 for K 3p. A shell may have gaps between its marks, so its centre is a mean and needn't be a level. Weight in a distant band can pull a mark far out, and the centre too.", "The U lowers the filled states of the shell that it acts on and raises the empty ones, so these figures depend on its size.", "In reality the 5f states of Np are much changed by spin–orbit coupling and by correlation, which are left out, so their figures are only a rough guide.", "The shares of the highest filled and the lowest empty state are means over any states that are degenerate with them. Those within 0.3 eV can differ, since a flatter band nearby can outweigh that state.", "The rest of the states lies in shells that aren't named, such as most elements' outer s, or in no orbital, as between the atoms. Most metals' empty p shells aren't projected on, so their neighbours' counts and shares take in part of that weight.", "The d shells of La and Np are wide enough to take in part of the neighbours' states, so their weight in the filled states can be too high.", "The f shell of La is empty in the free atom, so its count is mixed in from other states, and its weight in the filled states depends much on the projection.", "The remaining notes are on the crystal's structure and ground state.", "The ground state's moments on neptunium are the spins alone, without the orbital moments that spin–orbit coupling brings. The real moments on neptunium, and their order, may be quite different, or they may vanish.", "With spin–orbit coupling a gap in r²SCAN+U is usually too narrow, so it needn't be nearer the real one than the gap without.", "r²SCAN+U can choose the wrong magnetic order, or give one to a crystal that really has none.", "With a U, an order of the f orbitals can distort a crystal far more than it really does."], "caution": "The crystal's structure or ground state is in some doubt; see the notes after the results.", "values": {"filled_shells": {"K 3p": {"electrons_per_atom": 6.0, "centre_eV": -12.85, "lower_mark_eV": -12.9, "upper_mark_eV": -12.8}, "La 5d": {"electrons_per_atom": 1.1, "centre_eV": -3.62, "lower_mark_eV": -4.7, "upper_mark_eV": -1.9}, "La 4f": {"electrons_per_atom": 0.3, "centre_eV": -2.64, "lower_mark_eV": -3.9, "upper_mark_eV": -1.2}, "Np 6d": {"electrons_per_atom": 1.6, "centre_eV": -3.78, "lower_mark_eV": -4.5, "upper_mark_eV": -2.7}, "Np 5f": {"electrons_per_atom": 3.6, "centre_eV": -1.99, "lower_mark_eV": -3.4, "upper_mark_eV": -0.4}, "O 2p": {"electrons_per_atom": 4.6, "centre_eV": -2.78, "lower_mark_eV": -4.2, "upper_mark_eV": -1.3}}, "shares_within_0.3_eV_of_the_valence_band_top_percent": {"Np 5f": 77, "O 2p": 20, "Np 6d": 1, "the rest": 2}, "shares_within_0.3_eV_of_the_conduction_band_bottom_percent": {"Np 5f": 87, "O 2p": 9, "Np 6d": 1, "the rest": 3}, "shares_of_the_highest_filled_state_percent": {"Np 5f": 74, "O 2p": 23, "Np 6d": 2, "the rest": 2}, "shares_of_the_lowest_empty_state_percent": {"Np 5f": 93, "O 2p": 4, "the rest": 2}}, "structure": {"cell": {"a": 8.629, "b": 12.259, "c": 7.494, "beta": 125.11}, "sites": [["K", "2a", 0, 0, 0], ["K", "2b", 0, 0.5, 0], ["K", "4f", 0.25, 0.25, 0.5], ["La", "2c", 0, 0, 0.5], ["Np", "2d", 0, 0.5, 0.5], ["Np", "4e", 0.25, 0.25, 0], ["O", "4g", 0, 0.2354, 0], ["O", "4i", 0.2592, 0, 0.469], ["O", "8j", 0.1159, 0.3696, 0.7606], ["O", "8j", 0.15, 0.136, 0.7708]], "relaxed_in": "r²SCAN+U (U = 1 eV on Np)", "starting_structure": "a calculated one from the Alexandria database"}, "ground_state": {"method": "r²SCAN+U", "program": "dft", "energy_above_hull_meV_per_atom": 12, "magnetic_order": "antiferromagnetic"}, "notes_on_the_results": {"notes": ["The highest energy at which K 3p holds most of the states is −12.72 eV, and the next band begins 7.55 eV above that.", "The remaining notes are on the crystal's structure and ground state.", "The crystal's relaxation began in space group Im-3m with 20 atoms in the primitive cell, and didn't keep that symmetry.", "The electrons with a U may settle in several states, and this is the lowest that a search found in this cell.", "The ground state's band edges weren't searched for again with spin–orbit coupling, so its gap with that may be too wide."]}, "run_times": {"this_property": ["r²SCAN+U single point with density of states (40 atoms, 3×3×3 k-mesh, 7×7×7 k-mesh for the density of states, spin-polarised): 5.1 min on 16 vCPUs (Intel Xeon)."]}}